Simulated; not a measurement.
{"formula": "CuMn(SeO4)2", "space_group": "C2/m", "property": "relaxed structure and formation energy", "method": {"name": "r²SCAN+U (U = 1.7 eV on Mn)", "program": "dft", "known_error": "On oxides and halides with a U in our tests, it missed measured formation enthalpies by 0.03 eV per atom and volumes by 1% on average. Its competing phases and elements may have used any of our builds. Put on one zero, their energies agreed within 0.13 meV per atom in nine of ten, but about one magnetic run in fifty ended in another state."}, "notes": ["A learned potential took the relaxation's first steps, and DFT finished it. No distortion of lower symmetry was looked for, except any that an order of spins or orbitals brings, so the crystal may be unstable against one.", "The hull is built from a list of measured and predicted phases of these elements, in the same method. Most of those were relaxed by a learned potential and then loosely by DFT, which in a few left the potential's cell as it was.", "The energies of the metals with a U, and of O₂, F₂ and Cl₂, each have a shift that is fitted to measured formation enthalpies.", "A label such as O1 counts that element's sites, in the structure's order.", "The formation energy is relative to fcc Cu, Mn's fitted energy, trigonal Se and O₂'s fitted energy.", "Our list of phases has no other structure of this formula, so none was compared.", "r²SCAN binds monovalent Cu in oxides too weakly against divalent Cu and the metal, by about 0.1 eV for each Cu atom in our test against measurement. So it makes Cu₂O unstable against CuO and Cu, though the real one is stable.", "Its gap is called direct or indirect in the zone of the magnetic cell, which is twice as large as the crystal's primitive cell and folds its bands.", "r²SCAN+U can choose the wrong magnetic order, or give one to a crystal that really has none."], "caution": "Some of these results are doubtful; see the notes after them.", "structure": {"cell": {"a": 9.257, "b": 5.411, "c": 6.201, "beta": 96.07}, "sites": [["Cu", "2a", 0, 0, 0], ["Mn", "2c", 0, 0, 0.5], ["Se", "4i", 0.326, 0, 0.3027], ["O", "4i", 0.1433, 0, 0.2419], ["O", "4i", 0.3464, 0, 0.5641], ["O", "8j", 0.1054, 0.2436, 0.788]], "relaxed_in": "r²SCAN+U (U = 1.7 eV on Mn)", "before_relaxation": {"source": "a calculated one from the Alexandria database", "space_group": "P-3m1", "cell": {"a": 5.461, "c": 6.282}, "sites": [["Cu", "1a", 0, 0, 0], ["Mn", "1b", 0, 0, 0.5], ["Se", "2d", "1/3", "2/3", 0.3026], ["O", "2d", "1/3", "2/3", 0.5638], ["O", "6i", 0.1618, 0.8382, 0.2239]]}}, "values": {"formation_energy_eV_per_atom": -0.938, "energy_above_hull_meV_per_atom": 142, "band_gap_eV": 1.0, "gap_is_direct": false, "least_direct_gap_eV": 1.07, "density_g_per_cm3": 4.35, "volume_Å3_per_atom": 12.87, "magnetic_order": "antiferromagnetic", "kind_of_order_is_decided_in_this_method": true, "net_moment_μB_per_formula_unit": 0.0, "dimensions_of_bonding": 3, "is_polar": false, "nearest_neighbours_Å": {"Se–O": 1.61, "Cu–O": 1.89, "Mn–O": 2.18}, "neighbours": {"Cu": "6 O (2 at 1.89 and 4 at 2.17 Å, the nearest two 180° apart) [CuO₆ octahedron, uneven bonds, angles 75 to 105°]", "Mn": "6 O (2 at 2.18 and 4 at 2.35 Å)", "Se": "4 O (1 at 1.61, 2 at 1.65 and 1 at 1.69 Å) [SeO₄ tetrahedron, angles 103 to 115°]", "O1": "1 Se at 1.69 Å, 1 Cu at 1.89 Å (Se–O–Cu 141°) and 1 Mn at 2.18 Å", "O2": "1 Se at 1.61 Å", "O3": "1 Se at 1.65 Å, 1 Cu at 2.17 Å and 1 Mn at 2.35 Å"}, "shortest_distances_of_other_pairs_Å": {"Cu–Mn": 3.1}, "lowest_mixture_of_other_formulas": [{"formula": "CuSeO4", "space_group": "Pnma", "share_of_atoms": 0.5, "formation_energy_eV_per_atom": -0.792, "structure_is_from": "the Materials Project"}, {"formula": "Mn(SeO3)2", "space_group": "P2_1/c", "share_of_atoms": 0.375, "formation_energy_eV_per_atom": -1.211, "structure_is_from": "the Materials Project"}, {"formula": "MnO2", "space_group": "P4_2/mnm", "share_of_atoms": 0.125, "formation_energy_eV_per_atom": -1.836, "structure_is_from": "the Materials Project"}], "energy_above_that_mixture_meV_per_atom": 142}, "notes_on_the_results": {"notes": ["The crystal's relaxation began in space group P-3m1 with 12 atoms in the primitive cell, and didn't keep that symmetry.", "Through its 6 O, Cu shares faces with 2 Mn, and corners with 6 Se. Through its 6 O, Mn shares faces with 2 Cu, and corners with 6 Se. Through its 4 O, Se shares corners with 3 Cu and 3 Mn.", "Occupations of the d shells' natural orbitals, out of 1 for each spin, with U = 1.7 eV on Mn: Mn, majority 1.00 × 2, 0.99 × 2, 0.98 and minority 0.08, 0.06, 0.02 × 3.", "The crystal has moments on Cu, which has no U, and in our tests on such compounds the gap in r²SCAN+U was typically a third of HSE06's."]}, "run_times": {"relaxation_and_ground_state": ["The learned potential PET-OMat, first guess at the structure, which DFT may not use (12 atoms): 8 s on 4 vCPUs (Intel Xeon).", "r²SCAN+U single point, 10 runs (12 atoms, spin-polarised): from 11 s to 18 s (both of those: 144 k-points, light settings) on 4 vCPUs (AMD EPYC), summing to 2.4 min.", "r²SCAN+U single point, 17 runs (spin-polarised): from 11 s (24 atoms, 36 k-points) to 30 s (24 atoms, 144 k-points) on 16 vCPUs (AMD EPYC), summing to 4.8 min.", "r²SCAN+U search for the lowest filling of the orbitals (12 atoms, 18 k-points, spin-polarised, light settings): 16 s on 4 vCPUs (AMD EPYC).", "r²SCAN+U relaxation, 7 runs (spin-polarised): from 20 s (12 atoms, 288 k-points, 7 steps) to 42 s (24 atoms, 72 k-points, 9 steps) on 16 vCPUs (AMD EPYC), summing to 3.4 min.", "r²SCAN+U single point with band energies, 3 runs (24 atoms, 144 k-points, spin-polarised): from 19 s (bands at 22 k-points) to 51 s (bands at 144 k-points) on 16 vCPUs (AMD EPYC), summing to 97 s.", "Together these used 2.8 vCPU-hours."]}}